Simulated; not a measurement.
{"material": "amorphous SiO₂/largely crystalline HfO₂ with an oxide layer of 50% Ba and 50% P", "family": "dipole layers between amorphous silica and largely crystalline hafnia", "design": {"dopant": "P", "codopant": "Ba", "share": 50}, "added_cations_1e14_per_cm2": {"Ba": 3.63, "P": 3.63}, "method": "Learned potentials made this structure. NEP89 quenched the two films, and PET-MAD relaxed them, and then, with every mass set to 25 u, melted the middle of the stack at 5000 K, held it at 3200 K for 4.5 ps, cooled it to 1400 K in 9 ps and then to 100 K, and relaxed it. r²SCAN at 500 eV (PAW, Γ point, dipole correction) then relaxed it for up to 12 steps, towards 0.12 eV/Å. Atoms tagged 0 stayed where the potentials put them, and those tagged 2 moved as one body. The undoped stacks' and crystalline oxides' values were calculated beforehand in the DFT code, with the same PAW files. A threshold shift is the vacuum step of a blank, which is the same stack with a layer of HfO₂, less this stack's. In trials with P alone, no chain of bonds joined the silica to the hafnia in 3 of 16 cells. The shift of such a cell is that of two separate faces with the oxide between them, and not of a bonded gate stack.", "check_against_measurements": "This method missed its check: for six elements, differences between mean shifts were 0.32 V off, where 0.25 was allowed and predicting no change gives 0.44. That supports a large change's direction, and not its size. The other quantities are unchecked. No measured shift was compared for Ba. No measured shift was compared for P.", "limits": "There is no silicon channel, gate metal or fixed charge, and the layer was put at the interface by hand. The potentials have no explicit long-range electrostatics. PET-MAD's energies favour large dipoles more than r²SCAN's do, so it probably exaggerates differences between layers. The slab's free faces can set its gap. The melt's height is fixed by an assumed volume for each oxide, which the added thickness mostly repeats.", "note": "This is one small glass. Its step scatters from glass to glass by 0.6 to 1.2 V, depending on the layer, so only the mean of many is a prediction. A state's shares are as the DFT code divides it among the atoms, and another division would give other shares.", "zero_of_the_shifts": "The blank only adds HfO₂ to HfO₂, which should shift nothing, yet its vacuum step lies 0.26 ± 0.05 V from that of the stack with no layer, for an unknown cause. So the zero of these shifts is unsure by about that much, and those from the blank were mostly more negative than the measured ones.", "threshold_shift_of_all_cells_V": {"mean": -0.84, "standard_error": 0.082, "cells": 128, "mean_from_the_stack_with_no_layer": -0.575}, "r2SCAN": {"vacuum_step_hafnia_less_silica_eV": -0.935, "slab_gap_eV": 4.406, "highest_filled_state_shares": {"Si": 0.0, "O": 0.96, "Hf": 0.01, "P": 0.01, "Ba": 0.01}, "lowest_empty_state_shares": {"Si": 0.0, "O": 0.42, "Hf": 0.55, "P": 0.0, "Ba": 0.03}, "threshold_shift_V": -1.157, "largest_force_left_eV_per_angstrom": 0.269, "dopants": {"Ba": {"effective_coordination_number": 5.55, "oxygen_bond_angstrom": 2.754, "share_of_its_oxygens_on_Si": 0.26, "share_of_its_oxygens_on_Hf": 0.37}, "P": {"effective_coordination_number": 3.93, "oxygen_bond_angstrom": 1.54, "share_of_its_oxygens_on_Si": 0.12, "share_of_its_oxygens_on_Hf": 0.44}}, "Si_O_Si_bridges": 47, "oxygens_on_one_Si": 3, "O_O_bonds": 0}, "structure_from_the_learned_potentials": {"cell_angstrom": [10.5, 10.5, 30.0], "elements": "Si O Si Si Si O O O O Si O O Si O O O O O Si O O Si O O Si Si O Si O Si O O O O Si O O Si O Si O O O Si Si O Si Si Si O Si O O O Si O O O O O O O O Si O O O O O Si O O O Hf Hf Hf Hf Hf Hf O Hf O Hf O O O O O Hf Hf O O O O Hf O O O Hf O O O O O Hf O O O O Hf Hf Hf Hf O O O O O O O O Hf O Hf O O O Hf O O O O Hf O O O O Hf O Hf O O Hf O O P O P P O O O Ba O P O Ba Ba O Ba O O O O O O", "tags": "1111011000111011111000110010011000100100011110010011110001100100001101111212212111112121222112222111121212112122121122111121122111221122222212221111111111111111111111", "positions_angstrom": [[9.68, 7.505, 11.906], [7.621, 0.355, 12.082], [6.727, 7.669, 11.949], [2.272, 7.216, 9.48], [8.864, 7.868, 6.368], [9.76, 2.035, 11.823], [1.505, 5.885, 10.048], [5.533, 2.681, 6.705], [7.373, 4.471, 6.065], [2.384, 2.802, 8.921], [4.061, 9.938, 12.279], [9.412, 4.029, 10.263], [4.702, 5.245, 11.846], [10.433, 10.126, 8.596], [3.2, 10.071, 9.796], [8.591, 1.264, 9.728], [9.528, 7.668, 10.284], [3.58, 2.043, 9.742], [8.12, 7.415, 9.441], [9.747, 3.645, 5.416], [7.304, 3.575, 8.509], [9.928, 2.061, 5.796], [5.59, 6.549, 12.169], [1.499, 10.283, 11.968], [4.35, 5.27, 8.825], [6.373, 3.944, 7.216], [2.42, 8.044, 10.893], [0.784, 9.171, 7.584], [3.167, 4.187, 8.706], [1.536, 5.55, 11.629], [0.988, 4.06, 11.943], [6.188, 0.344, 5.686], [8.029, 0.079, 7.532], [1.421, 7.861, 8.269], [0.067, 3.15, 10.972], [2.064, 2.247, 7.457], [4.922, 0.519, 8.039], [6.264, 2.817, 13.029], [10.311, 8.581, 6.447], [8.949, 4.845, 6.198], [3.718, 6.763, 8.904], [0.42, 6.523, 12.351], [8.198, 7.115, 12.465], [8.513, 4.517, 9.041], [4.371, 0.664, 9.525], [1.906, 10.106, 6.901], [2.13, 1.106, 6.324], [8.255, 1.597, 11.284], [5.07, 1.144, 6.539], [5.334, 5.141, 7.556], [5.764, 10.485, 12.099], [6.271, 9.017, 12.699], [5.613, 0.445, 10.53], [7.779, 5.849, 9.538], [7.746, 10.481, 5.926], [3.649, 1.097, 5.74], [9.071, 6.394, 5.693], [4.976, 4.935, 10.285], [5.123, 3.98, 12.769], [9.815, 1.931, 7.425], [0.899, 1.515, 5.326], [5.523, 1.288, 13.144], [9.45, 4.824, 7.755], [9.256, 0.728, 8.364], [8.181, 7.773, 7.853], [7.981, 8.925, 5.486], [3.087, 5.585, 12.203], [7.203, 2.807, 11.659], [8.751, 1.072, 5.209], [2.842, 9.572, 11.296], [6.944, 8.077, 10.354], [1.043, 2.643, 9.792], [1.762, 1.035, 21.088], [7.059, 9.133, 24.362], [5.283, 7.57, 19.376], [8.809, 6.549, 23.263], [5.307, 1.297, 23.26], [3.545, 4.944, 20.634], [5.307, 6.546, 23.264], [8.816, 3.73, 20.974], [7.046, 4.856, 20.624], [5.245, 3.736, 20.63], [8.841, 2.258, 19.563], [0.322, 5.942, 18.941], [1.806, 10.428, 24.732], [8.888, 6.252, 21.017], [0.062, 5.14, 22.784], [0.018, 8.518, 19.316], [0.058, 9.135, 24.363], [1.807, 6.547, 23.268], [0.054, 10.389, 22.779], [0.027, 0.904, 19.141], [0.005, 3.379, 19.122], [3.556, 10.384, 22.776], [0.058, 3.883, 24.365], [7.059, 2.41, 22.973], [1.805, 2.734, 24.788], [3.57, 6.3, 19.186], [8.673, 7.584, 19.449], [3.607, 1.142, 19.269], [8.761, 9.02, 20.985], [8.809, 7.984, 24.79], [7.208, 3.463, 19.01], [5.307, 10.425, 24.733], [7.047, 10.106, 20.676], [0.059, 7.666, 22.973], [7.037, 2.973, 14.413], [1.861, 3.701, 20.816], [8.806, 10.426, 24.737], [3.576, 10.161, 20.649], [8.809, 1.298, 23.262], [3.558, 9.133, 24.361], [0.054, 10.049, 20.68], [1.808, 7.987, 24.791], [5.389, 1.034, 21.108], [5.297, 6.248, 21.114], [7.06, 10.383, 22.777], [3.557, 7.659, 22.975], [7.067, 8.73, 19.143], [3.55, 8.809, 19.056], [5.289, 9.008, 20.886], [5.475, 2.168, 19.349], [0.057, 2.417, 22.97], [1.723, 2.19, 19.374], [1.295, 7.381, 17.313], [7.059, 7.66, 22.974], [8.805, 5.175, 24.734], [1.908, 7.613, 19.408], [8.807, 1.033, 21.146], [0.175, 0.303, 14.12], [5.308, 2.733, 24.787], [3.554, 5.132, 22.781], [0.096, 4.8, 20.66], [4.953, 2.552, 17.32], [7.055, 5.134, 22.779], [3.557, 2.41, 22.973], [5.306, 5.175, 24.737], [3.556, 3.882, 24.364], [8.809, 2.734, 24.79], [1.805, 1.299, 23.259], [1.767, 6.273, 21.079], [5.308, 7.984, 24.788], [7.058, 3.881, 24.362], [1.808, 5.176, 24.744], [7.008, 6.189, 19.167], [0.736, 9.716, 13.254], [9.19, 6.99, 17.458], [3.554, 3.268, 17.265], [5.393, 8.098, 15.923], [3.678, 4.408, 16.292], [5.531, 7.459, 17.34], [5.818, 6.966, 14.985], [6.685, 4.984, 16.349], [7.128, 0.969, 19.119], [0.106, 6.37, 17.403], [3.889, 8.431, 15.734], [3.438, 0.257, 15.149], [2.456, 6.422, 15.079], [10.006, 8.936, 12.632], [7.99, 0.4, 14.711], [0.251, 5.317, 16.358], [2.408, 2.256, 17.071], [1.704, 8.8, 13.957], [3.299, 3.703, 18.77], [6.155, 9.428, 15.769], [1.859, 9.027, 20.916]]}, "structure_after_r2SCAN": {"cell_angstrom": [10.5, 10.5, 30.0], "elements": "Si O Si Si Si O O O O Si O O Si O O O O O Si O O Si O O Si Si O Si O Si O O O O Si O O Si O Si O O O Si Si O Si Si Si O Si O O O Si O O O O O O O O Si O O O O O Si O O O Hf Hf Hf Hf Hf Hf O Hf O Hf O O O O O Hf Hf O O O O Hf O O O Hf O O O O O Hf O O O O Hf Hf Hf Hf O O O O O O O O Hf O Hf O O O Hf O O O O Hf O O O O Hf O Hf O O Hf O O P O P P O O O Ba O P O Ba Ba O Ba O O O O O O", "tags": "1111011000111011111000110010011000100100011110010011110001100100001101111212212111112121222112222111121212112122121122111121122111221122222212221111111111111111111111", "positions_angstrom": [[9.712, 7.514, 11.883], [7.637, 0.357, 12.062], [6.752, 7.656, 11.976], [2.273, 7.214, 9.471], [8.864, 7.868, 6.368], [9.764, 2.023, 11.824], [1.489, 5.879, 10.001], [5.533, 2.681, 6.705], [7.373, 4.471, 6.065], [2.384, 2.802, 8.921], [4.088, 9.952, 12.251], [9.421, 4.015, 10.254], [4.74, 5.228, 11.806], [10.433, 10.126, 8.596], [3.221, 10.059, 9.775], [8.607, 1.273, 9.718], [9.547, 7.705, 10.262], [3.577, 2.04, 9.742], [8.129, 7.419, 9.446], [9.747, 3.645, 5.416], [7.304, 3.575, 8.509], [9.928, 2.061, 5.796], [5.591, 6.542, 12.185], [1.52, 10.268, 11.919], [4.35, 5.27, 8.825], [6.373, 3.944, 7.216], [2.445, 8.03, 10.884], [0.784, 9.171, 7.584], [3.167, 4.187, 8.706], [1.54, 5.526, 11.573], [0.995, 4.048, 11.927], [6.188, 0.344, 5.686], [8.029, 0.079, 7.532], [1.421, 7.861, 8.269], [0.068, 3.133, 10.968], [2.064, 2.247, 7.457], [4.922, 0.519, 8.039], [6.31, 2.817, 12.984], [10.311, 8.581, 6.447], [8.949, 4.845, 6.198], [3.718, 6.763, 8.904], [0.448, 6.515, 12.302], [8.24, 7.092, 12.419], [8.516, 4.513, 9.042], [4.38, 0.666, 9.526], [1.906, 10.106, 6.901], [2.13, 1.106, 6.324], [8.265, 1.599, 11.266], [5.07, 1.144, 6.539], [5.334, 5.141, 7.556], [5.817, 10.501, 12.076], [6.281, 9.026, 12.667], [5.634, 0.458, 10.511], [7.805, 5.85, 9.55], [7.746, 10.481, 5.926], [3.649, 1.097, 5.74], [9.071, 6.394, 5.693], [5.031, 4.932, 10.253], [5.155, 3.972, 12.736], [9.815, 1.931, 7.425], [0.899, 1.515, 5.326], [5.554, 1.306, 13.112], [9.45, 4.824, 7.755], [9.256, 0.728, 8.364], [8.181, 7.773, 7.853], [7.981, 8.925, 5.486], [3.111, 5.541, 12.102], [7.202, 2.802, 11.587], [8.751, 1.072, 5.209], [2.873, 9.562, 11.275], [6.942, 8.055, 10.363], [1.044, 2.63, 9.788], [2.233, 1.088, 20.743], [7.534, 9.176, 24.023], [5.773, 7.627, 19.053], [9.284, 6.592, 22.924], [5.782, 1.341, 22.921], [3.993, 4.993, 20.297], [5.782, 6.59, 22.925], [9.281, 3.775, 20.655], [7.519, 4.927, 20.29], [5.692, 3.808, 20.236], [9.327, 2.326, 19.238], [0.366, 6.042, 18.626], [2.281, 10.471, 24.392], [9.317, 6.307, 20.738], [0.537, 5.184, 22.444], [0.523, 8.618, 18.987], [0.533, 9.179, 24.023], [2.282, 6.591, 22.928], [0.53, 10.433, 22.439], [0.505, 0.975, 18.794], [0.484, 3.459, 18.794], [4.031, 10.428, 22.437], [0.533, 3.927, 24.025], [7.534, 2.454, 22.633], [2.28, 2.777, 24.449], [4.039, 6.388, 18.895], [9.174, 7.644, 19.147], [4.092, 1.249, 18.95], [9.242, 9.072, 20.644], [9.284, 8.028, 24.45], [7.698, 3.526, 18.677], [5.782, 10.469, 24.394], [7.525, 10.157, 20.332], [0.534, 7.709, 22.633], [7.176, 2.998, 14.301], [2.318, 3.76, 20.508], [9.281, 10.47, 24.398], [4.054, 10.243, 20.31], [9.284, 1.341, 22.923], [4.033, 9.177, 24.022], [0.541, 10.125, 20.345], [2.283, 8.031, 24.452], [5.883, 1.093, 20.763], [5.797, 6.298, 20.772], [7.535, 10.427, 22.438], [4.032, 7.703, 22.636], [7.538, 8.784, 18.802], [4.005, 8.908, 18.696], [5.753, 9.07, 20.544], [5.981, 2.226, 19.007], [0.532, 2.461, 22.63], [2.188, 2.27, 19.044], [1.716, 7.294, 17.057], [7.534, 7.704, 22.634], [9.28, 5.219, 24.395], [2.399, 7.705, 19.087], [9.29, 1.079, 20.802], [0.282, 0.297, 14.095], [5.783, 2.777, 24.448], [4.029, 5.176, 22.442], [0.535, 4.86, 20.336], [5.394, 2.729, 17.056], [7.53, 5.178, 22.44], [4.032, 2.454, 22.634], [5.781, 5.218, 24.397], [4.032, 3.926, 24.025], [9.284, 2.778, 24.451], [2.28, 1.343, 22.92], [2.182, 6.326, 20.69], [5.783, 8.028, 24.448], [7.533, 3.925, 24.023], [2.283, 5.22, 24.404], [7.512, 6.247, 18.819], [0.807, 9.702, 13.228], [9.597, 7.346, 17.049], [3.966, 3.363, 16.944], [5.796, 8.107, 15.622], [4.041, 4.466, 15.934], [5.864, 7.426, 17.023], [6.648, 7.21, 14.746], [7.216, 5.102, 16.116], [7.626, 1.023, 18.77], [0.376, 6.492, 17.091], [4.311, 8.134, 15.205], [3.681, 0.082, 15.05], [2.63, 6.323, 14.773], [10.057, 8.919, 12.646], [8.178, 0.429, 14.718], [0.39, 5.407, 16.066], [2.867, 2.294, 16.763], [1.797, 8.783, 13.895], [3.628, 3.849, 18.408], [6.221, 9.596, 15.68], [2.355, 9.088, 20.603]]}, "run_times": ["melt and quench of 2 cells with the learned potential PET-MAD, 64 runs (166 atoms): 2,567 to 7,205 s each on 4 vCPUs (AMD EPYC, Intel Xeon).", "r²SCAN relaxation, 128 runs (166 atoms): 124 to 1,775 s each on 16 vCPUs (AMD EPYC, Intel Xeon).", "HSE06 single point, 4 runs (166 atoms): 391 to 830 s each on 16 vCPUs (AMD EPYC)."]}